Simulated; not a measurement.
{"formula": "Na3DyI6", "space_group": "C2", "property": "band gap", "method": {"name": "HSE06, without phonons or spin–orbit coupling, but for the values that name the coupling", "program": "our DFT code"}, "notes": ["Real 4f levels can lie within the gap, and absorb light below it.", "Coordinates of k are in the reciprocal axes of the conventional cell.", "The remaining notes are on the crystal's structure and ground state.", "Dy is calculated as trivalent, with its 4f electrons held in the core, so their moment and levels are left out. Its PAW file is pslibrary's, regenerated with an added f projector that was set by agreement with VASP.", "The ground state's values with spin–orbit coupling are our DFT code's without it, plus the changes that VASP finds in r²SCAN, since our DFT code can't add it with our PAW files that hold 4f electrons in the core."], "caution": "The crystal's structure or ground state is in some doubt; see the notes after the results.", "values": {"band_gap_eV": 4.3, "gap_type": "indirect", "valence_top_at": "Γ", "conduction_bottom_at": "zone-boundary point k = (0, 1, 0)", "least_direct_gap_eV": 4.37, "least_direct_gap_at": "zone-boundary point k = (0, 1, 0)", "band_gap_with_spin_orbit_eV": 3.96, "least_direct_gap_with_spin_orbit_eV": 4.19}, "structure": {"cell": {"a": 7.747, "b": 13.344, "c": 7.688, "beta": 110.06}, "sites": [["Na", "2a", 0, 0, 0], ["Na", "2a", 0, 0.3352, 0], ["Na", "2b", 0, 0.8384, 0.5], ["Dy", "2a", 0, 0.6671, 0], ["I", "4c", 0.2433, 0.8264, 0.247], ["I", "4c", 0.2369, 0.6675, 0.7578], ["I", "4c", 0.2431, 0.5083, 0.2466]], "relaxed_in": "r²SCAN+rVV10", "starting_structure": "a guess, made by putting other elements into another crystal's structure, and relaxing or resizing it with learned potentials"}, "ground_state": {"method": "r²SCAN+rVV10", "program": "our DFT code", "energy_above_hull_meV_per_atom": 9, "band_gap_eV": 3.71, "band_gap_with_spin_orbit_eV": 3.36, "magnetic_order_without_4f_moments": "none"}, "notes_on_the_results": {"notes": ["The gap with spin–orbit coupling is HSE06's, less the 0.34 eV that the coupling takes from the gap in VASP's r²SCAN on this structure. That is only an estimate, and may be too wide, since VASP's band edges weren't searched for. The least direct gap with it is estimated in the same way. The coupling can't be added in our DFT code, since our PAW files with 4f electrons in the core are only scalar-relativistic.", "The remaining notes are on the crystal's structure and ground state.", "Learned potentials relaxed some other structures of this formula and put them higher, and DFT didn't calculate them, so one may still be lower.", "The ground state's band edges weren't searched for again with spin–orbit coupling, so its gap with that may be too wide."], "on_the_method": {"known_error": "In our tests on ten ionic halides to which it gave 4 to 6 eV, HSE06 was 1.1 to 2.6 eV narrower than the measured band gap."}}, "run_times": {"this_property": ["Our DFT code, HSE06 single point with band energies (10 atoms, 20 k-points, bands at 4 k-points): 2.1 min on 16 vCPUs (Intel Xeon)."]}}